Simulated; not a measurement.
{"formula": "SrGeOSe2", "space_group": "P2_12_12_1", "property": "relaxed structure and formation energy", "method": {"name": "r²SCAN", "program": "dft", "known_error": "On compounds other than oxides and halides in our tests, it missed measured formation enthalpies by 0.06 eV per atom and volumes by 1.6% on average. Its competing phases and elements may have used any of our builds. Put on one zero, their energies agreed within 0.13 meV per atom in nine of ten, but about one magnetic run in fifty ended in another state."}, "notes": ["A learned potential took the relaxation's first steps, and DFT finished it. No distortion of lower symmetry was looked for, except any that an order of spins or orbitals brings, so the crystal may be unstable against one.", "The hull is built from a list of measured and predicted phases of these elements, in the same method. Most of those were relaxed by a learned potential and then loosely by DFT, which in a few left the potential's cell as it was.", "A label such as Se1 counts that element's sites, in the structure's order.", "Our list of phases has no other structure of this formula, so none was compared.", "The gap in r²SCAN is typically 20 to 30% too narrow, by our tests."], "values": {"formation_energy_eV_per_atom": -1.643, "energy_above_hull_meV_per_atom": 0, "cohesive_energy_eV_per_atom": 4.36, "band_gap_eV": 2.91, "gap_is_direct": true, "least_direct_gap_eV": 2.91, "density_g_per_cm3": 4.45, "volume_Å3_per_atom": 24.92, "magnetic_order": "none", "dimensions_of_bonding": 3, "is_polar": false, "nearest_neighbours_Å": {"Ge–O": 1.8, "Ge–Se": 2.3, "Sr–O": 2.49}, "neighbours": {"Sr": "1 O at 2.49 Å and 6 Se at 3.20 to 3.28 Å", "Ge": "2 O at 1.80 Å (102° apart) and 2 Se at 2.30 and 2.31 Å [GeO₂Se₂ tetrahedron, angles 98 to 126°]", "O": "2 Ge at 1.80 Å (130° apart) and 1 Sr at 2.49 Å", "Se1": "1 Ge at 2.31 Å and 3 Sr (1 at 3.20, 1 at 3.23 and 1 at 3.28 Å)", "Se2": "1 Ge at 2.30 Å and 3 Sr (1 at 3.24, 1 at 3.25 and 1 at 3.27 Å)"}, "shortest_distances_of_other_pairs_Å": {"Ge–Ge": 3.26, "Sr–Ge": 3.62}, "lowest_mixture_of_other_formulas": [{"formula": "Sr2GeSe4", "space_group": "Ama2", "share_of_atoms": 0.467, "formation_energy_eV_per_atom": -1.51, "structure_is_from": "the Materials Project"}, {"formula": "SrGeO3", "space_group": "P-1", "share_of_atoms": 0.333, "formation_energy_eV_per_atom": -2.521, "structure_is_from": "the Materials Project"}, {"formula": "GeSe2", "space_group": "P2_1/c", "share_of_atoms": 0.2, "formation_energy_eV_per_atom": -0.317, "structure_is_from": "the Materials Project"}], "energy_above_that_mixture_meV_per_atom": -34}, "measured": ["Measured: band gap 3.16 eV (UV-vis diffuse reflectance).", "Measured: band gap 3.16 eV (orthorhombic).", "Measured: density 4.6 g/cm³ (orthorhombic, X-ray diffraction).", "Measured: density 4.6 g/cm³ (orthorhombic, calculated from X-ray cell)."], "structure": {"cell": {"a": 4.695, "b": 8.38, "c": 12.666}, "sites": [["Sr", "4a", 0.0816, 0.0668, 0.146], ["Ge", "4a", 0.2325, 0.3393, 0.5671], ["O", "4a", 0.0209, 0.82, 0.0384], ["Se", "4a", 0.0777, 0.2502, 0.7297], ["Se", "4a", 0.079, 0.4132, 0.0324]], "relaxed_in": "r²SCAN", "before_relaxation": {"source": "a calculated one from the Open Quantum Materials Database", "space_group": "P2_12_12_1", "cell": {"a": 4.701, "b": 8.365, "c": 12.605}, "sites": [["Sr", "4a", 0.0777, 0.0665, 0.1493], ["Ge", "4a", 0.2279, 0.341, 0.5686], ["O", "4a", 0.0217, 0.8209, 0.0408], ["Se", "4a", 0.0724, 0.2462, 0.7328], ["Se", "4a", 0.0819, 0.408, 0.0315]]}}, "notes_on_the_results": {"notes": ["Through its 1 O and 6 Se, Sr shares edges with 4 Sr and 2 Ge, and corners with 4 Sr and 4 Ge. Through its 2 O and 2 Se, Ge shares edges with 2 Sr, and corners with 4 Sr and 2 Ge (Ge–O–Ge 130°).", "The formation energy is relative to fcc Sr (ferromagnetic in r²SCAN, unlike the real metal; the moments lower that metal by about 8 meV per Sr atom), diamond Ge, O₂ molecules and trigonal Se.", "The relaxed crystal is itself among the listed phases, one from OQMD.", "No moments survive from a start with parallel spins.", "The band gap is direct, at Γ."]}, "run_times": {"relaxation_and_ground_state": ["r²SCAN single point (20 atoms, 24 k-points, spin-polarised): 55 s on 4 vCPUs (Intel Xeon).", "r²SCAN single point (20 atoms, 96 k-points): 23 s on 16 vCPUs (AMD EPYC).", "r²SCAN relaxation (20 atoms, 24 k-points, 7 steps): 21 s on 16 vCPUs (AMD EPYC).", "r²SCAN single point with band energies (20 atoms, 24 k-points, bands at 54 k-points): 27 s on 16 vCPUs (AMD EPYC).", "r²SCAN single point with band energies (20 atoms, 24 k-points, bands at 4 k-points): 45 s on 4 vCPUs (Intel Xeon).", "Together these used 26 vCPU-minutes."]}}